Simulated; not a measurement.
{"step": "BH2F* → BHF* + H*", "face": "Mo(321)", "about": "Part of a network of reactions for the thermal atomic layer deposition of Mo on itself. The slab was cut from the crystal at rev-vdW-DF2's lattice (a = 3.149 Å), and is 8.2 Å thick, with its lowest 45% of atoms held. It has narrow (110) terraces, between close-packed steps. In rev-vdW-DF2's tests of this slab with Cl, CO and an adatom, a finer k-mesh than the energies' moved an energy of adsorption by up to 0.02 eV (0.9%), a wider cell (where the site was the same) by 0.010 eV (0.5%), and more held layers by 0.007 eV (0.4%), where the percentages are of those energies' mean size.", "method": "Plane-wave PAW DFT in our DFT code. rev-vdW-DF2 made the structures and vibrations, from starts that learned potentials proposed, and r²SCAN+rVV10, optB88-vdW and RPBE are single points on those structures. optB88-vdW is close kin to rev-vdW-DF2, so their agreement shows little, and RPBE has no dispersion, so it binds large fragments too weakly. A star marks what is adsorbed. Each fragment is alone in its cell on a clean face, where a film that grows is crowded and rough. Energies are electronic, with no zero-point energy unless they say so. The slab is Mo66, with its lowest 30 atoms held, in a cell of 1.11 nm² by 25 Å, with a dipole correction. Its k-mesh is 2×2 shifted for structures and 3×3 for energies, which are extrapolated from a Gaussian smearing of 0.2 eV. Each energy had a search for lower electronic states. rev-vdW-DF2's also tested for a magnet, and the other methods have spin only where it found one. Wavenumbers are with the slab held still, so by the reduced mass the stretch of a bond to one of its atoms is too low, by up to about half where that atom is much the lighter. Reactants and products are each at their lowest found, and apart, from runs that aren't among those timed here. Free molecules and solids were relaxed in rev-vdW-DF2 too, in cells and meshes of their own, and each method has one cutoff for them and the slab. Atoms count as bonded within 1.22 times the sum of their covalent radii plus 0.1 Å, and hollows of different stacking aren't told apart.", "search": "The learned potential PET-MAD began 18 scans and 40 guesses with the bonds half made, and refined the lowest, which it also tried at 24 other places. Another learned potential climbed from 32 copies of the lowest tops. DFT tried 2 of the lowest paths, and a lower one may exist. Moves between sites and conformers are taken to be faster than the step. One calculator jumped between all these structures, which is the likely cause of any warning on its trajectory's energy.", "known_errors": ["Against 15 barriers of small molecules on Ru, Rh, Ir and NiAl, derived from measurements (three are those of functionals that match molecular beams, one of them RPBE), the mean absolute error was 0.41 eV (46% of the mean size) in rev-vdW-DF2, 0.50 (55%) in r²SCAN+rVV10, 0.35 (39%) in optB88-vdW and 0.16 (18%) in RPBE. On average rev-vdW-DF2 put the 7 from the gas 0.56 eV (77%) too low, the 5 splittings on the surface 0.29 eV (31%) too low and the 3 recombinations 0.28 eV (22%) too high. In rev-vdW-DF2, 29 differences between them of over 0.2 eV (0.87 on average) were 58% off, and 86% had the right sign. So rev-vdW-DF2 missed our pass mark (0.2 eV and 25%, with differences under 50% off and 85% right in sign). RPBE met it. Trends between faces are barely tested. No measured case had a halogen, a precursor or a large ligand, or was on Mo or a silicide.", "A random 162 steps were searched again on PET-MAD alone, about three times as hard and from another seed. In rev-vdW-DF2 its top was over 0.1 eV lower (about 14% of a typical barrier) in 24, and that much higher in 11. Only 10 of the lower ones were converged saddles that lead to the products, and those were at most 0.5 eV lower.", "As a test of the program alone, VASP made r²SCAN+rVV10 single points on the same structures for 1099 steps of smaller fragments without spin. Its barriers differed from our DFT code's by a mean 0.004 eV (0.6% of their mean size), and by at most 0.03."], "outcome": "The top is a saddle that was converged on DFT's forces, with a negative curvature along its mode. DFT relaxations from its two sides gave the structures before and after it. Those could stop at 0.05 eV/Å, so either may be a shelf and no true minimum.", "top_above_the_reactants_eV": {"rev-vdW-DF2": 0.07, "r²SCAN+rVV10": 0.01, "optB88-vdW": 0.15, "RPBE": 0.13, "range": "0.14 eV, of values near zero (0.14 eV without RPBE)"}, "top_above_the_free_molecule_eV": {"rev-vdW-DF2": -1.92, "r²SCAN+rVV10": -2.22, "optB88-vdW": -1.72, "RPBE": -1.26, "range": "0.96 eV, 54% of their mean size (0.50 eV without RPBE)", "signs": "agree"}, "reaction_energy_eV": {"rev-vdW-DF2": -0.53, "r²SCAN+rVV10": -0.67, "optB88-vdW": -0.49, "RPBE": -0.55, "range": "0.18 eV, 32% of their mean size (0.18 eV without RPBE)", "signs": "agree"}, "rates": {"about": "By transition-state theory, at kT/h over the highest in free energy of the top and the two sides, with no tunnelling, diffusion or count of equivalent paths. Where two fragments meet, a constant is per site, and is to be multiplied by both coverages. The adsorbate's atoms vibrate harmonically on a rigid slab, with imaginary modes and those under 50 cm⁻¹ raised to that, which understates the entropy of what is loosely bound.", "°C": [200, 300, 400], "forward": {"rev-vdW-DF2_zero_point_change_to_the_top_eV": -0.1, "rev-vdW-DF2_prefactor_over_the_top_at_300_°C_per_s": "6.4e+12", "log10_rate_constant_per_s": {"rev-vdW-DF2": [13.0, 13.1, 13.1], "r²SCAN+rVV10": [13.0, 13.1, 13.1], "optB88-vdW": [12.2, 12.4, 12.5], "RPBE": [12.5, 12.6, 12.7], "range": [0.8, 0.7, 0.6], "range_without_RPBE": [0.8, 0.7, 0.6]}}, "backward": {"rev-vdW-DF2_zero_point_change_to_the_top_eV": -0.03, "rev-vdW-DF2_prefactor_over_the_top_at_300_°C_per_s": "5.6e+12", "log10_rate_constant_per_s": {"rev-vdW-DF2": [6.5, 7.7, 8.5], "r²SCAN+rVV10": [5.0, 6.5, 7.5], "optB88-vdW": [6.2, 7.4, 8.2], "RPBE": [5.8, 7.0, 7.9], "range": [1.5, 1.2, 1.0], "range_without_RPBE": [1.5, 1.2, 1.0]}}, "from_the_gas": {"about": "Of an ideal gas that is trapped at every collision, and then either leaves or takes this step, on 15 sites a nm².", "collisions_per_site_and_s_at_10_Pa": [14000.0, 13000.0, 12000.0], "log10_chance_per_collision": {"rev-vdW-DF2": [0.0, 0.0, 0.0], "r²SCAN+rVV10": [0.0, 0.0, 0.0], "optB88-vdW": [0.0, 0.0, 0.0], "RPBE": [0.0, 0.0, 0.0], "range": [0.0, 0.0, 0.0], "range_without_RPBE": [0.0, 0.0, 0.0]}}}, "in_rev-vdW-DF2": {"apart": {"BH2F*": "B to 3 Mo; H to 1 Mo (×2)", "BHF*": "B to 4 Mo; H to 1 Mo; F to 1 Mo", "H*": "H to 2 Mo"}, "along_the_path": {"before": {"eV_against_the_top_on_the_structures_mesh": -0.01, "parting_B1–H2_Å": 1.5, "bonded": "B to 4 Mo; H to 1 Mo (×2); F to 1 Mo"}, "top": {"eV_against_the_top_on_the_structures_mesh": 0.0, "parting_B1–H2_Å": 1.69, "bonded": "B to 4 Mo; H to 2 Mo; H to 1 Mo; F to 1 Mo"}, "after": {"eV_against_the_top_on_the_structures_mesh": -0.24, "parting_B1–H2_Å": 2.75, "bonded": "B to 4 Mo; H to 3 Mo; H to 1 Mo; F to 1 Mo"}}, "at_the_top": {"bonds_to_the_slab_Å": {"B1–Mo(s)": [2.27, 2.37, 2.51, 2.65], "H2–Mo(s)": [1.86, 2.11], "H3–Mo(s)": [1.86], "F4–Mo(s)": [2.45]}, "own_bonds_Å": {"B1–H3": 1.34, "B1–F4": 1.42}, "bader_charge_e": -0.96, "bader_charges_e": {"B1": 0.75, "H2": -0.37, "H3": -0.49, "F4": -0.85}, "work_function_eV": {"clean": 4.45, "with_it": 4.48}, "d_band_centre_of_the_bonded_atoms_when_clean_eV": -0.21, "largest_move_of_a_slab_atom_Å": 0.08, "wavenumbers_cm-1": "402i 123 154 237 358 413 542 701 914 1408 1545 1607", "structure_Å": "B1 0.00 0.00 0.50; H2 -1.20 1.17 0.25; H3 0.99 0.74 1.01; F4 -0.54 -0.61 1.66; Mo(s) -1.29 0.41 -1.45; Mo(s) 0.70 -1.47 -1.41; Mo(s) 1.68 0.93 -0.71; Mo(s) -1.27 -2.29 0.04; Mo(s) -0.36 2.86 -0.69"}}, "notes": ["No barrier was sought between the gas and its adsorbed state."], "run_times": ["a search for a fragment's poses with the learned potential PET-MAD (70 atoms): 123 s on 16 vCPUs (AMD EPYC).", "a search for a step's saddles with the learned potential PET-MAD (70 atoms): 363 s on 16 vCPUs (Intel Xeon).", "rev-vdW-DF2 search for a saddle and its ends in our DFT code, with the learned potential PET-MAD choosing the steps (70 atoms): 780 s on 16 vCPUs (Intel Xeon).", "rev-vdW-DF2 relaxation of a slab in our DFT code (66 atoms): 29 s on 16 vCPUs (AMD EPYC).", "rev-vdW-DF2 single point on a slab in our DFT code, with a search for lower electronic states, 3 runs (66 to 70 atoms): 16 to 378 s each on 16 vCPUs (AMD EPYC).", "r²SCAN+rVV10 single point on a slab in our DFT code, with a search for lower electronic states, 2 runs (66 to 70 atoms): 117 to 243 s each on 16 vCPUs (AMD EPYC, Intel Xeon).", "optB88-vdW single point on a slab in our DFT code, with a search for lower electronic states, 2 runs (66 to 70 atoms): 36 to 60 s each on 16 vCPUs (AMD EPYC).", "RPBE single point on a slab in our DFT code, with a search for lower electronic states, 2 runs (66 to 70 atoms): 34 to 70 s each on 16 vCPUs (AMD EPYC, Intel Xeon).", "searches for saddles and their ends with a learned potential, and not DFT (70 atoms): 14 s on one shared H100.", "rev-vdW-DF2 force constants of an adsorbate by finite differences in our DFT code (70 atoms): 424 s on 16 vCPUs (AMD EPYC)."]}